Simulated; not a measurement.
{"formula": "Ni3Rh3Cu", "space_group": "P6_3/m", "property": "magnetic ground state among collinear orders", "method": {"name": "r²SCAN", "program": "dft", "known_error": "On metals of V to Ni other than oxides and halides in our tests, it told rightly whether a magnet has a net moment or is an antiferromagnet in 82 of 96, made strong magnets' net moments 14% too large on average, and gave moments to 13 of 22 that have no magnetic order. Its competing phases and elements may have used any of our builds. Put on one zero, their energies agreed within 0.13 meV per atom in nine of ten, but about one magnetic run in fifty ended in another state."}, "notes": ["The moments are spins alone, and a site's is that within a sphere whose radius is about 0.4 of its atom's shortest bond.", "Moments that are too large can reverse the polarisation's sign, as they do in iron.", "In our tests r²SCAN made most magnetic metals' net moments too large, a few by over half. A weak moment can be several times too large, and even a large one may not be real."], "caution": "Some of these results are doubtful; see the notes after them.", "structure": {"cell": {"a": 6.886, "c": 4.207}, "sites": [["Ni", "6h", 0.0409, 0.2251, 0.25], ["Rh", "6h", 0.4675, 0.3752, 0.25], ["Cu", "2c", "1/3", "2/3", 0.25]], "relaxed_in": "r²SCAN", "starting_structure": "a calculated one from the Alexandria database"}, "values": {"magnetic_order": "ferromagnetic", "kind_of_order_is_decided_in_this_method": true, "net_moment_μB_per_formula_unit": 5.99, "magnetisation_T": 0.81, "site_moments_μB": {"Ni": 0.98, "Rh": 1.05, "Cu": 0.16}, "spin_polarisation_at_fermi_level_percent": -73, "list_of_orders": [{"order": "parallel spins", "energy_meV_per_magnetic_atom": 0}, {"order": "spins opposed in none of the Ni–Ni pairs at 2.48 Å, none at 2.54 Å and 2/3 of the Rh–Rh pairs at 2.61 Å (0.2 to 0.7 μB on Rh)", "energy_meV_per_magnetic_atom": 35}, {"order": "spins opposed in none of the Ni–Ni pairs at 2.48 Å, half at 2.54 Å and half of the Rh–Rh pairs at 2.61 Å (0.8 μB on Ni and 0.2 μB on Rh)", "energy_meV_per_magnetic_atom": 48}]}, "ground_state": {"method": "r²SCAN", "program": "dft", "energy_above_hull_meV_per_atom": 66}, "notes_on_the_results": {"notes": ["By their coarse meshes of k-points, the list's energies can be several meV off.", "The polarisation is averaged over about 0.1 eV, and is negative since it favours the minority spin.", "This is the lowest state found from 12 collinear starts. The list's distances and energies, per Ni or Rh atom, are from rougher runs with fewer k-points, on the structure relaxed from parallel spins. With the two compared states relaxed and with the full k-points, the best other state lies 31 meV per Ni or Rh atom higher. The list leaves out further states, from +57 up.", "The ground state leaves out spin–orbit coupling, which is strong on Rh, and can change or remove the moments, and with them the order and any gap."]}}